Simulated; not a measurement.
{"formula": "Mn2Co2RhPtAl2", "space_group": "P-4m2", "property": "relaxed structure and formation energy", "method": {"name": "r²SCAN", "program": "dft", "known_error": "On magnetic metals in our tests, it missed measured formation enthalpies by 0.08 eV per atom and volumes by 2% on average. Its competing phases and elements may have used any of our builds. Put on one zero, their energies agreed within 0.13 meV per atom in nine of ten, but about one magnetic run in fifty ended in another state."}, "notes": ["A learned potential took the relaxation's first steps, and DFT finished it. No distortion of lower symmetry was looked for, except any that an order of spins or orbitals brings, so the crystal may be unstable against one.", "The values with spin–orbit coupling rest on a further run, with no atom moved and the spins started along c. All the others leave it out.", "The hull is built from a list of measured and predicted phases of these elements, in the same method. Most of those were relaxed by a learned potential and then loosely by DFT, which in a few left the potential's cell as it was.", "In our tests the cohesive energies of 22 transition metals missed by 0.4 eV per atom on average, and a compound carries its elements' errors in proportion.", "The states at the Fermi level are averaged over about 0.1 eV.", "A label such as Co1 counts that element's sites, in the structure's order.", "Our list of phases has no other structure of this formula, so none was compared.", "r²SCAN puts the magnetic metals Cr, Fe and Co too low in energy beside many of their compounds, so one that has been made can seem unstable, most of all where that element is among its competing phases. In our tests, the formation energies of CoSb, Co₂P, Zr₂Co, HfCo₂, FeGe, FeSi and Cr₃Si lay about 0.1 to 0.2 eV per atom above measured ones, but those of Pt's alloys with Cr or Fe (CrPt₃, FePt, FePt₃ and Fe₃Pt) lay about as far below.", "r²SCAN can give a metal moments that are too large, or that the real one lacks, and can choose the wrong order."], "structure": {"cell": {"a": 4.177, "c": 5.913}, "sites": [["Mn", "2g", 0, 0.5, 0.2453], ["Co", "1a", 0, 0, 0], ["Co", "1c", 0.5, 0.5, 0.5], ["Rh", "1b", 0.5, 0.5, 0], ["Pt", "1d", 0, 0, 0.5], ["Al", "2g", 0, 0.5, 0.7547]], "relaxed_in": "r²SCAN", "before_relaxation": {"source": "a calculated one from the Open Quantum Materials Database", "space_group": "P-4m2", "cell": {"a": 4.188, "c": 5.916}, "sites": [["Mn", "2g", 0, 0.5, 0.245], ["Co", "1a", 0, 0, 0], ["Co", "1c", 0.5, 0.5, 0.5], ["Rh", "1b", 0.5, 0.5, 0], ["Pt", "1d", 0, 0, 0.5], ["Al", "2g", 0, 0.5, 0.7532]]}}, "values": {"formation_energy_eV_per_atom": -0.645, "energy_above_hull_meV_per_atom": 49, "cohesive_energy_eV_per_atom": 4.92, "band_gap_eV": 0.0, "states_at_fermi_level_per_eV_per_atom": 0.31, "unenhanced_sommerfeld_coefficient_mJ_per_K2_per_mol_of_atoms": 0.72, "density_g_per_cm3": 9.33, "volume_Å3_per_atom": 12.9, "magnetic_order": "ferromagnetic", "kind_of_order_is_decided_in_this_method": true, "net_moment_μB_per_formula_unit": 9.28, "formation_energy_with_spin_orbit_eV_per_atom": -0.641, "band_gap_with_spin_orbit_eV": 0.0, "states_at_fermi_level_with_spin_orbit_per_eV_per_atom": 0.3, "dimensions_of_bonding": 3, "is_polar": false, "nearest_neighbours_Å": {"Co–Al": 2.54, "Mn–Co": 2.54, "Rh–Al": 2.54, "Mn–Pt": 2.57}, "neighbours": {"Mn": "4 Co (2 at 2.54 and 2 at 2.57 Å), 2 Rh at 2.54 Å, 2 Pt at 2.57 Å and 6 Al (1 at 2.90, 4 at 2.95 and 1 at 3.01 Å)", "Co1": "4 Al at 2.54 Å, 4 Mn at 2.54 Å, 4 Rh at 2.95 Å and 2 Pt at 2.96 Å", "Co2": "4 Mn at 2.57 Å, 4 Al at 2.57 Å, 4 Pt at 2.95 Å and 2 Rh at 2.96 Å", "Rh": "4 Al at 2.54 Å, 4 Mn at 2.54 Å and 6 Co (4 at 2.95 and 2 at 2.96 Å)", "Pt": "4 Mn at 2.57 Å, 4 Al at 2.57 Å and 6 Co (4 at 2.95 and 2 at 2.96 Å)", "Al": "4 Co (2 at 2.54 and 2 at 2.57 Å), 2 Rh at 2.54 Å, 2 Pt at 2.57 Å and 6 Mn (1 at 2.90, 4 at 2.95 and 1 at 3.01 Å)"}, "lowest_mixture_of_other_formulas": [{"formula": "MnCoPtAl", "space_group": "F-43m", "share_of_atoms": 0.5, "formation_energy_eV_per_atom": -0.711, "structure_is_from": "OQMD"}, {"formula": "RhAl", "space_group": "Pm-3m", "share_of_atoms": 0.25, "formation_energy_eV_per_atom": -1.167, "structure_is_from": "the Materials Project"}, {"formula": "MnCo2", "space_group": "Cmmm", "share_of_atoms": 0.125, "formation_energy_eV_per_atom": -0.151, "structure_is_from": "our own calculations"}, {"formula": "Mn2Co", "space_group": "I4/mmm", "share_of_atoms": 0.125, "formation_energy_eV_per_atom": -0.227, "structure_is_from": "our own calculations"}], "energy_above_that_mixture_meV_per_atom": 49}, "notes_on_the_results": {"notes": ["The formation energy is relative to antiferromagnetic δ-Mn (lower in r²SCAN than its usual form), ferromagnetic fcc Co (lower in r²SCAN than its usual form), fcc Rh, fcc Pt and fcc Al."]}, "run_times": {"relaxation_and_ground_state": ["The learned potential PET-OMat, first guess at the structure, which DFT may not use (8 atoms): 8 s on 4 vCPUs (AMD EPYC).", "r²SCAN single point, 9 runs (8 atoms, spin-polarised): from 9 s (96 k-points) to 30 s (864 k-points) on 4 vCPUs (AMD EPYC), summing to 3.2 min.", "r²SCAN single point, 9 runs (16 atoms, spin-polarised): from 17 s (256 k-points, light settings) to 40 s (432 k-points) on 16 vCPUs (AMD EPYC), summing to 3.8 min.", "r²SCAN relaxation, 5 runs (spin-polarised): from 12 s (8 atoms, 392 k-points, 2 steps) to 59 s (16 atoms, 200 k-points, 6 steps) on 16 vCPUs (AMD EPYC), summing to 2.5 min.", "r²SCAN single point with band energies (8 atoms, 864 k-points, bands at 207 k-points, spin-polarised): 22 s on 16 vCPUs (AMD EPYC).", "r²SCAN single point with density of states (8 atoms, 245 k-points, 1,960-point k-mesh for the density of states, spin-polarised): 12 s on 16 vCPUs (AMD EPYC).", "r²SCAN+SOC single point with density of states (8 atoms, 245 k-points, 1,960-point k-mesh for the density of states): 36 s on 16 vCPUs (AMD EPYC).", "Together these used 2.2 vCPU-hours."]}}